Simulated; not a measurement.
{"material": "amorphous Ta₀.₇Hf₀.₃O₂.₃₅ on GaN", "family": "amorphous insulators on GaN and silicon carbide", "design": {"channel": "GaN", "host": "Ta", "guest": "Hf", "share": 0.3, "nitrogen": 0}, "what": "one periodic stack of amorphous Ta₀.₇Hf₀.₃O₂.₃₅ and GaN(0001), with two interfaces", "formula": "Ga120Hf9Ta22H18N120O82", "method": "Quenched from the melt with the learned potential PET-MAD, and partly relaxed in r²SCAN with the channel's inner planes held. The barriers use this stack's line-up, HSE06 edges for the channel, and dielectric-dependent PBE0 edges for the vibrating glass. The channel is two mirrored halves, whose backs are capped with hydrogen and face each other across a gap.", "check_against_measurements": {"summary": "Barriers for holes were compared with 18 photoemission values from three groups, mostly of simple oxides on GaN. A change of insulator within one group's values was 0.63 eV off, against 1.03 eV for predicting no change, but among the metal oxides alone it was hardly better than predicting no change. Barriers for electrons failed the same check (1.6 eV off, no better than no change), and oxynitrides, the interface's own dipole and the other properties are unchecked.", "properties": {"barrier for holes": {"bar": "missed, with an error in a change of 0.63 eV, where 0.5 was allowed and predicting no change gives 1.03", "least_change_taken_as_resolved": "0.65 eV"}}, "failed": {"barrier for electrons": "an error in a change of 1.63 eV, against a bar of 0.50 and 1.60 for predicting no change"}}, "known_limit": "Against 12 measured cases on GaN and SiC, ten of this method's conduction edges were within about 0.8 eV, as often high as low. MgO's was about 3 eV too low, and that of an oxide of Al and Ti 1.5 eV too high. So a change in the barrier for electrons between insulators was no better than predicting none.", "caveats": ["By our own rule, a cell is partly crystallised if its cations' strongest Bragg peak is over half a perfect crystal's. Glassy ones have 0.15 to 0.4 of it, and some lie between.", "The hybrid's gaps of these glasses can miss those of real films by about 2 eV either way. Silica's is 9.9 eV against a measured 8.9 (Afanas'ev and Stesmans, 2000), and MgO's barriers on GaN are 2.3 eV for holes and 0.1 for electrons, against a measured 1.2 and 2.8 (Supardan and colleagues, 2019)."], "against_photoemission": "This very pair wasn't compared. In the check's Ta₂O₅ on GaN, the insulator's conduction edge over the channel's valence edge is 0.78 eV above one group's measured value, and the barrier for holes is 0.44 eV above one group's measured value. This design may miss by another amount.", "quench_ps": 13.8, "partly_crystallised": false, "strongest_bragg_peak_of_the_cations": 0.336, "barriers_ev": {"electrons": 1.464, "holes": 1.127}, "r2scan_gap_at_one_k_point_ev": 2.169, "largest_force_left_ev_angstrom": 0.118, "structure_from_learned_potential": {"lattice_angstrom": [[9.567, 5.524, 0.0], [-9.567, 5.524, 0.0], [0.0, 0.0, 46.254]], "sites_fractional": [["Ga", 0.0046, 0.5044, 0.6059], ["Ga", 0.1677, 0.8343, 0.605], ["Ga", 0.0037, 0.0066, 0.6074], ["Ga", 0.1707, 0.3382, 0.607], ["Ga", 0.3362, 0.6696, 0.6043], ["Ga", 0.3389, 0.1645, 0.6067], ["Ga", 0.504, 0.4991, 0.6066], ["Ga", 0.6709, 0.8374, 0.6054], ["Ga", 0.5051, 0.9986, 0.6067], ["Ga", 0.6671, 0.3311, 0.6072], ["Ga", 0.8317, 0.6643, 0.6064], ["Ga", 0.8389, 0.1686, 0.6073], ["N", 0.1692, 0.6699, 0.5913], ["N", 0.3373, 0.9979, 0.5924], ["N", 0.1737, 0.1715, 0.5936], ["N", 0.3382, 0.5009, 0.593], ["N", 0.5032, 0.8343, 0.5919], ["N", 0.5018, 0.3316, 0.5925], ["N", 0.6683, 0.668, 0.593], ["N", 0.8394, 0.0041, 0.5921], ["N", 0.6716, 0.1674, 0.5932], ["N", 0.8334, 0.498, 0.593], ["N", 0.9978, 0.8354, 0.5933], ["N", 0.0037, 0.3368, 0.5929], ["Ga", 0.1668, 0.6671, 0.5497], ["Ga", 0.3342, 0.9998, 0.5504], ["Ga", 0.1678, 0.1674, 0.5509], ["Ga", 0.3339, 0.4995, 0.5505], ["Ga", 0.5005, 0.834, 0.55], ["Ga", 0.5002, 0.3328, 0.5505], ["Ga", 0.6669, 0.6668, 0.5505], ["Ga", 0.8347, 0.001, 0.5504], ["Ga", 0.6677, 0.1669, 0.5509], ["Ga", 0.833, 0.4992, 0.5506], ["Ga", 0.9992, 0.8339, 0.5507], ["Ga", 0.0003, 0.3335, 0.5507], ["N", 0.0, 0.5, 0.5366], ["N", 0.1667, 0.8333, 0.5366], ["N", 0.0, 0.0, 0.5366], ["N", 0.1667, 0.3333, 0.5366], ["N", 0.3333, 0.6667, 0.5366], ["N", 0.3333, 0.1667, 0.5366], ["N", 0.5, 0.5, 0.5366], ["N", 0.6667, 0.8333, 0.5366], ["N", 0.5, 0.0, 0.5366], ["N", 0.6667, 0.3333, 0.5366], ["N", 0.8333, 0.6667, 0.5366], ["N", 0.8333, 0.1667, 0.5366], ["Ga", 0.0, 0.5, 0.4943], ["Ga", 0.1667, 0.8333, 0.4943], ["Ga", 0.0, 0.0, 0.4943], ["Ga", 0.1667, 0.3333, 0.4943], ["Ga", 0.3333, 0.6667, 0.4943], ["Ga", 0.3333, 0.1667, 0.4943], ["Ga", 0.5, 0.5, 0.4943], ["Ga", 0.6667, 0.8333, 0.4943], ["Ga", 0.5, 0.0, 0.4943], ["Ga", 0.6667, 0.3333, 0.4943], ["Ga", 0.8333, 0.6667, 0.4943], ["Ga", 0.8333, 0.1667, 0.4943], ["N", 0.1667, 0.6667, 0.4805], ["N", 0.3333, 1.0, 0.4805], ["N", 0.1667, 0.1667, 0.4805], ["N", 0.3333, 0.5, 0.4805], ["N", 0.5, 0.8333, 0.4805], ["N", 0.5, 0.3333, 0.4805], ["N", 0.6667, 0.6667, 0.4805], ["N", 0.8333, 1.0, 0.4805], ["N", 0.6667, 0.1667, 0.4805], ["N", 0.8333, 0.5, 0.4805], ["N", 0.0, 0.8333, 0.4805], ["N", 1.0, 0.3333, 0.4805], ["Ga", 0.1667, 0.6667, 0.4382], ["Ga", 0.3333, 1.0, 0.4382], ["Ga", 0.1667, 0.1667, 0.4382], ["Ga", 0.3333, 0.5, 0.4382], ["Ga", 0.5, 0.8333, 0.4382], ["Ga", 0.5, 0.3333, 0.4382], ["Ga", 0.6667, 0.6667, 0.4382], ["Ga", 0.8333, 1.0, 0.4382], ["Ga", 0.6667, 0.1667, 0.4382], ["Ga", 0.8333, 0.5, 0.4382], ["Ga", 0.0, 0.8333, 0.4382], ["Ga", 1.0, 0.3333, 0.4382], ["N", 0.0, 0.5, 0.4243], ["N", 0.1667, 0.8333, 0.4243], ["N", 0.0, 0.0, 0.4243], ["N", 0.1667, 0.3333, 0.4243], ["N", 0.3333, 0.6667, 0.4243], ["N", 0.3333, 0.1667, 0.4243], ["N", 0.5, 0.5, 0.4243], ["N", 0.6667, 0.8333, 0.4243], ["N", 0.5, 0.0, 0.4243], ["N", 0.6667, 0.3333, 0.4243], ["N", 0.8333, 0.6667, 0.4243], ["N", 0.8333, 0.1667, 0.4243], ["Ga", 0.0, 0.5, 0.382], ["Ga", 0.1667, 0.8333, 0.382], ["Ga", 0.0, 0.0, 0.382], ["Ga", 0.1667, 0.3333, 0.382], ["Ga", 0.3333, 0.6667, 0.382], ["Ga", 0.3333, 0.1667, 0.382], ["Ga", 0.5, 0.5, 0.382], ["Ga", 0.6667, 0.8333, 0.382], ["Ga", 0.5, 0.0, 0.382], ["Ga", 0.6667, 0.3333, 0.382], ["Ga", 0.8333, 0.6667, 0.382], ["Ga", 0.8333, 0.1667, 0.382], ["N", 0.1667, 0.6667, 0.3682], ["N", 0.3333, 1.0, 0.3682], ["N", 0.1667, 0.1667, 0.3682], ["N", 0.3333, 0.5, 0.3682], ["N", 0.5, 0.8333, 0.3682], ["N", 0.5, 0.3333, 0.3682], ["N", 0.6667, 0.6667, 0.3682], ["N", 0.8333, 1.0, 0.3682], ["N", 0.6667, 0.1667, 0.3682], ["N", 0.8333, 0.5, 0.3682], ["N", 0.0, 0.8333, 0.3682], ["N", 1.0, 0.3333, 0.3682], ["H", 0.3333, 1.0, 0.3461], ["H", 0.1667, 0.1667, 0.3461], ["H", 0.3333, 0.5, 0.3461], ["H", 0.5, 0.8333, 0.3461], ["H", 0.6667, 0.6667, 0.3461], ["H", 0.6667, 0.1667, 0.3461], ["H", 0.8333, 0.5, 0.3461], ["H", 0.0, 0.8333, 0.3461], ["H", 1.0, 0.3333, 0.3461], ["Ga", 0.998, 0.5009, 0.0006], ["Ga", 0.1629, 0.8343, 0.9997], ["Ga", 0.9939, 0.9977, 0.9996], ["Ga", 0.1626, 0.3362, 0.9982], ["Ga", 0.3229, 0.6632, 0.998], ["Ga", 0.3272, 0.1656, 0.9992], ["Ga", 0.4923, 0.497, 0.9991], ["Ga", 0.6627, 0.8345, 0.0], ["Ga", 0.4942, 0.9984, 0.0004], ["Ga", 0.6574, 0.328, 0.0015], ["Ga", 0.8287, 0.6706, 0.0026], ["Ga", 0.8256, 0.1641, 0.9976], ["N", 0.1606, 0.6676, 0.0141], ["N", 0.3303, 0.0021, 0.0138], ["N", 0.1604, 0.1672, 0.0127], ["N", 0.3281, 0.5002, 0.0135], ["N", 0.4923, 0.8287, 0.0128], ["N", 0.4929, 0.3312, 0.0138], ["N", 0.6582, 0.6648, 0.0135], ["N", 0.8298, 0.0012, 0.0137], ["N", 0.6621, 0.165, 0.0141], ["N", 0.8284, 0.4994, 0.0133], ["N", 0.9962, 0.8339, 0.0147], ["N", 0.994, 0.3313, 0.0123], ["Ga", 0.1665, 0.6672, 0.056], ["Ga", 0.3332, 0.0007, 0.0559], ["Ga", 0.1659, 0.167, 0.0554], ["Ga", 0.3325, 0.5003, 0.0555], ["Ga", 0.4985, 0.8321, 0.0555], ["Ga", 0.4986, 0.3329, 0.056], ["Ga", 0.6647, 0.6662, 0.0561], ["Ga", 0.8333, 0.0006, 0.0558], ["Ga", 0.6666, 0.1662, 0.0561], ["Ga", 0.8332, 0.4998, 0.0561], ["Ga", 0.0004, 0.8341, 0.0564], ["Ga", 0.9992, 0.3324, 0.0553], ["N", 0.0, 0.5, 0.07], ["N", 0.1667, 0.8333, 0.07], ["N", 0.0, 0.0, 0.07], ["N", 0.1667, 0.3333, 0.07], ["N", 0.3333, 0.6667, 0.07], ["N", 0.3333, 0.1667, 0.07], ["N", 0.5, 0.5, 0.07], ["N", 0.6667, 0.8333, 0.07], ["N", 0.5, 0.0, 0.07], ["N", 0.6667, 0.3333, 0.07], ["N", 0.8333, 0.6667, 0.07], ["N", 0.8333, 0.1667, 0.07], ["Ga", 0.0, 0.5, 0.1123], ["Ga", 0.1667, 0.8333, 0.1123], ["Ga", 0.0, 0.0, 0.1123], ["Ga", 0.1667, 0.3333, 0.1123], ["Ga", 0.3333, 0.6667, 0.1123], ["Ga", 0.3333, 0.1667, 0.1123], ["Ga", 0.5, 0.5, 0.1123], ["Ga", 0.6667, 0.8333, 0.1123], ["Ga", 0.5, 0.0, 0.1123], ["Ga", 0.6667, 0.3333, 0.1123], ["Ga", 0.8333, 0.6667, 0.1123], ["Ga", 0.8333, 0.1667, 0.1123], ["N", 0.1667, 0.6667, 0.1261], ["N", 0.3333, 1.0, 0.1261], ["N", 0.1667, 0.1667, 0.1261], ["N", 0.3333, 0.5, 0.1261], ["N", 0.5, 0.8333, 0.1261], ["N", 0.5, 0.3333, 0.1261], ["N", 0.6667, 0.6667, 0.1261], ["N", 0.8333, 1.0, 0.1261], ["N", 0.6667, 0.1667, 0.1261], ["N", 0.8333, 0.5, 0.1261], ["N", 0.0, 0.8333, 0.1261], ["N", 1.0, 0.3333, 0.1261], ["Ga", 0.1667, 0.6667, 0.1685], ["Ga", 0.3333, 1.0, 0.1685], ["Ga", 0.1667, 0.1667, 0.1685], ["Ga", 0.3333, 0.5, 0.1685], ["Ga", 0.5, 0.8333, 0.1685], ["Ga", 0.5, 0.3333, 0.1685], ["Ga", 0.6667, 0.6667, 0.1685], ["Ga", 0.8333, 1.0, 0.1685], ["Ga", 0.6667, 0.1667, 0.1685], ["Ga", 0.8333, 0.5, 0.1685], ["Ga", 0.0, 0.8333, 0.1685], ["Ga", 1.0, 0.3333, 0.1685], ["N", 0.0, 0.5, 0.1823], ["N", 0.1667, 0.8333, 0.1823], ["N", 0.0, 0.0, 0.1823], ["N", 0.1667, 0.3333, 0.1823], ["N", 0.3333, 0.6667, 0.1823], ["N", 0.3333, 0.1667, 0.1823], ["N", 0.5, 0.5, 0.1823], ["N", 0.6667, 0.8333, 0.1823], ["N", 0.5, 0.0, 0.1823], ["N", 0.6667, 0.3333, 0.1823], ["N", 0.8333, 0.6667, 0.1823], ["N", 0.8333, 0.1667, 0.1823], ["Ga", 0.0, 0.5, 0.2246], ["Ga", 0.1667, 0.8333, 0.2246], ["Ga", 0.0, 0.0, 0.2246], ["Ga", 0.1667, 0.3333, 0.2246], ["Ga", 0.3333, 0.6667, 0.2246], ["Ga", 0.3333, 0.1667, 0.2246], ["Ga", 0.5, 0.5, 0.2246], ["Ga", 0.6667, 0.8333, 0.2246], ["Ga", 0.5, 0.0, 0.2246], ["Ga", 0.6667, 0.3333, 0.2246], ["Ga", 0.8333, 0.6667, 0.2246], ["Ga", 0.8333, 0.1667, 0.2246], ["N", 0.1667, 0.6667, 0.2384], ["N", 0.3333, 1.0, 0.2384], ["N", 0.1667, 0.1667, 0.2384], ["N", 0.3333, 0.5, 0.2384], ["N", 0.5, 0.8333, 0.2384], ["N", 0.5, 0.3333, 0.2384], ["N", 0.6667, 0.6667, 0.2384], ["N", 0.8333, 1.0, 0.2384], ["N", 0.6667, 0.1667, 0.2384], ["N", 0.8333, 0.5, 0.2384], ["N", 0.0, 0.8333, 0.2384], ["N", 1.0, 0.3333, 0.2384], ["H", 0.3333, 1.0, 0.2605], ["H", 0.1667, 0.1667, 0.2605], ["H", 0.3333, 0.5, 0.2605], ["H", 0.5, 0.8333, 0.2605], ["H", 0.6667, 0.6667, 0.2605], ["H", 0.6667, 0.1667, 0.2605], ["H", 0.8333, 0.5, 0.2605], ["H", 0.0, 0.8333, 0.2605], ["H", 1.0, 0.3333, 0.2605], ["Ta", 0.6392, 0.4906, 0.6765], ["O", 0.531, 0.4858, 0.6455], ["O", 0.5887, 0.7975, 0.8613], ["O", 0.0398, 0.0541, 0.647], ["O", 0.3545, 0.1566, 0.8568], ["Ta", 0.5253, 0.6332, 0.7202], ["Ta", 0.7582, 0.3792, 0.8339], ["O", 0.661, 0.3453, 0.961], ["O", 0.9138, 0.1382, 0.7906], ["O", 0.2264, 0.1378, 0.7534], ["O", 0.4094, 0.3463, 0.9018], ["O", 0.4513, 0.7226, 0.7463], ["Ta", 0.8131, 0.5024, 0.9467], ["O", 0.1084, 0.6316, 0.9064], ["O", 0.8117, 0.8964, 0.8232], ["O", 0.4862, 0.2949, 0.759], ["Ta", 0.9615, 0.3279, 0.7844], ["O", 0.4644, 0.445, 0.7024], ["O", 0.3475, 0.6905, 0.8027], ["O", 0.6871, 0.4571, 0.808], ["O", 0.4103, 0.9352, 0.8543], ["O", 0.8579, 0.0498, 0.6941], ["O", 0.5331, 0.0103, 0.6466], ["O", 0.1701, 0.8628, 0.9614], ["O", 0.0115, 0.0147, 0.8652], ["Ta", 0.2044, 0.5355, 0.6706], ["O", 0.1246, 0.637, 0.6935], ["O", 0.6038, 0.1141, 0.9054], ["O", 0.9759, 0.8273, 0.9127], ["O", 0.1358, 0.8364, 0.6445], ["O", 0.7983, 0.2543, 0.8124], ["Hf", 0.1593, 0.9854, 0.9335], ["Ta", 0.7831, 0.0527, 0.822], ["Ta", 0.0114, 0.1962, 0.6749], ["O", 0.5713, 0.3104, 0.6982], ["Ta", 0.9995, 0.8975, 0.8369], ["O", 0.1669, 0.3003, 0.8619], ["Ta", 0.4514, 0.0848, 0.8785], ["O", 0.519, 0.8371, 0.9165], ["O", 0.4605, 0.4619, 0.9598], ["Hf", 0.9754, 0.6726, 0.8842], ["O", 0.0364, 0.5466, 0.6449], ["Hf", 0.5536, 0.48, 0.7804], ["O", 0.0212, 0.3436, 0.9105], ["O", 0.1497, 0.4016, 0.7872], ["Hf", 0.5043, 0.675, 0.8984], ["O", 0.3112, 0.0093, 0.906], ["O", 0.6907, 0.856, 0.9602], ["Hf", 0.3534, 0.3333, 0.8593], ["Hf", 0.1683, 0.0125, 0.673], ["Hf", 0.0065, 0.1786, 0.8887], ["O", 0.5044, 0.9951, 0.961], ["Ta", 0.6389, 0.0172, 0.9349], ["O", 0.9019, 0.336, 0.7466], ["Ta", 0.3136, 0.3303, 0.9365], ["O", 0.6253, 0.0979, 0.6941], ["O", 0.3829, 0.3316, 0.8099], ["O", 0.331, 0.5652, 0.6982], ["O", 0.8643, 0.1673, 0.6469], ["O", 0.3031, 0.1721, 0.9585], ["Hf", 0.3926, 0.8892, 0.8126], ["O", 0.7915, 0.1454, 0.9586], ["Ta", 0.6756, 0.9674, 0.6759], ["O", 0.1376, 0.0366, 0.8106], ["Ta", 0.305, 0.5868, 0.7688], ["O", 0.4049, 0.0637, 0.7956], ["Ta", 0.3033, 0.1539, 0.7903], ["O", 0.3803, 0.4716, 0.755], ["O", 0.0299, 0.8313, 0.6918], ["O", 0.9297, 0.7594, 0.8004], ["O", 0.2026, 0.8044, 0.7878], ["O", 0.3104, 0.5186, 0.9119], ["O", 0.8176, 0.664, 0.9614], ["O", 0.0309, 0.3657, 0.6939], ["O", 0.8552, 0.5139, 0.6937], ["O", 0.1441, 0.161, 0.9165], ["O", 0.8454, 0.1327, 0.8575], ["O", 0.578, 0.642, 0.8049], ["O", 0.8252, 0.6287, 0.6469], ["O", 0.16, 0.3605, 0.6476], ["O", 0.0953, 0.8135, 0.8531], ["O", 0.685, 0.6587, 0.6929], ["O", 0.1511, 0.5717, 0.7469], ["Ta", 0.9849, 0.5006, 0.722], ["O", 0.3257, 0.6604, 0.6437], ["Ta", 0.0179, 0.6788, 0.7832], ["O", 0.9758, 0.4949, 0.9587], ["O", 0.1704, 0.356, 0.9577], ["Ta", 0.5177, 0.1522, 0.6721], ["O", 0.6416, 0.6151, 0.7476], ["O", 0.8278, 0.7163, 0.8558], ["O", 0.6852, 0.8701, 0.6438], ["O", 0.6187, 0.258, 0.8576], ["O", 0.6425, 0.3122, 0.6475], ["Hf", 0.3739, 0.254, 0.723], ["Ta", 0.9933, 0.6764, 0.6688], ["O", 0.947, 0.622, 0.7449], ["O", 0.8076, 0.5174, 0.908], ["O", 0.3475, 0.0811, 0.6987], ["Ta", 0.8233, 0.8534, 0.9333], ["O", 0.5987, 0.9697, 0.8092], ["O", 0.8272, 0.0001, 0.9126], ["O", 0.3479, 0.1266, 0.646], ["O", 0.9028, 0.5096, 0.8557], ["O", 0.9663, 0.5009, 0.799], ["O", 0.1648, 0.1791, 0.6935], ["Ta", 0.6579, 0.7014, 0.841], ["O", 0.678, 0.6955, 0.9131], ["Ta", 0.1478, 0.5145, 0.9301], ["O", 0.2634, 0.6323, 0.9604], ["O", 0.5819, 0.816, 0.699], ["O", 0.5137, 0.5396, 0.8607], ["O", 0.9828, 0.9669, 0.9597]]}, "structure_after_r2scan": {"lattice_angstrom": [[9.567, 5.524, 0.0], [-9.567, 5.524, 0.0], [0.0, 0.0, 46.254]], "sites_fractional": [["Ga", 0.0053, 0.5045, 0.6061], ["Ga", 0.1688, 0.8343, 0.6051], ["Ga", 0.0044, 0.0065, 0.6076], ["Ga", 0.1716, 0.3383, 0.6072], ["Ga", 0.3371, 0.6697, 0.6049], ["Ga", 0.3396, 0.1649, 0.6068], ["Ga", 0.5049, 0.4993, 0.6071], ["Ga", 0.6714, 0.8375, 0.6062], ["Ga", 0.5054, 0.9987, 0.6069], ["Ga", 0.668, 0.3314, 0.6074], ["Ga", 0.8326, 0.665, 0.6067], ["Ga", 0.8395, 0.1685, 0.6077], ["N", 0.1703, 0.6699, 0.5915], ["N", 0.338, 0.9984, 0.5925], ["N", 0.1742, 0.1716, 0.5937], ["N", 0.3391, 0.5013, 0.5933], ["N", 0.504, 0.8344, 0.5922], ["N", 0.5029, 0.3323, 0.5927], ["N", 0.6691, 0.6684, 0.5933], ["N", 0.8398, 0.004, 0.5925], ["N", 0.6723, 0.1676, 0.5934], ["N", 0.8344, 0.4988, 0.5933], ["N", 0.999, 0.8356, 0.5935], ["N", 0.0044, 0.3367, 0.5932], ["Ga", 0.167, 0.6671, 0.5499], ["Ga", 0.3344, 0.9998, 0.5504], ["Ga", 0.1679, 0.1676, 0.551], ["Ga", 0.3341, 0.4997, 0.5507], ["Ga", 0.5006, 0.8339, 0.5503], ["Ga", 0.5003, 0.333, 0.5507], ["Ga", 0.6669, 0.667, 0.5508], ["Ga", 0.8346, 0.0009, 0.5506], ["Ga", 0.6678, 0.167, 0.551], ["Ga", 0.8332, 0.4994, 0.5508], ["Ga", 0.9993, 0.8339, 0.5508], ["Ga", 0.0003, 0.3335, 0.5508], ["N", 0.0, 0.5, 0.5366], ["N", 0.1667, 0.8333, 0.5366], ["N", 0.0, 0.0, 0.5366], ["N", 0.1667, 0.3333, 0.5366], ["N", 0.3333, 0.6667, 0.5366], ["N", 0.3333, 0.1667, 0.5366], ["N", 0.5, 0.5, 0.5366], ["N", 0.6667, 0.8333, 0.5366], ["N", 0.5, 0.0, 0.5366], ["N", 0.6667, 0.3333, 0.5366], ["N", 0.8333, 0.6667, 0.5366], ["N", 0.8333, 0.1667, 0.5366], ["Ga", 0.0, 0.5, 0.4943], ["Ga", 0.1667, 0.8333, 0.4943], ["Ga", 0.0, 0.0, 0.4943], ["Ga", 0.1667, 0.3333, 0.4943], ["Ga", 0.3333, 0.6667, 0.4943], ["Ga", 0.3333, 0.1667, 0.4943], ["Ga", 0.5, 0.5, 0.4943], ["Ga", 0.6667, 0.8333, 0.4943], ["Ga", 0.5, 0.0, 0.4943], ["Ga", 0.6667, 0.3333, 0.4943], ["Ga", 0.8333, 0.6667, 0.4943], ["Ga", 0.8333, 0.1667, 0.4943], ["N", 0.1667, 0.6667, 0.4805], ["N", 0.3333, 1.0, 0.4805], ["N", 0.1667, 0.1667, 0.4805], ["N", 0.3333, 0.5, 0.4805], ["N", 0.5, 0.8333, 0.4805], ["N", 0.5, 0.3333, 0.4805], ["N", 0.6667, 0.6667, 0.4805], ["N", 0.8333, 1.0, 0.4805], ["N", 0.6667, 0.1667, 0.4805], ["N", 0.8333, 0.5, 0.4805], ["N", 0.0, 0.8333, 0.4805], ["N", 1.0, 0.3333, 0.4805], ["Ga", 0.1667, 0.6667, 0.4382], ["Ga", 0.3333, 1.0, 0.4382], ["Ga", 0.1667, 0.1667, 0.4382], ["Ga", 0.3333, 0.5, 0.4382], ["Ga", 0.5, 0.8333, 0.4382], ["Ga", 0.5, 0.3333, 0.4382], ["Ga", 0.6667, 0.6667, 0.4382], ["Ga", 0.8333, 1.0, 0.4382], ["Ga", 0.6667, 0.1667, 0.4382], ["Ga", 0.8333, 0.5, 0.4382], ["Ga", 0.0, 0.8333, 0.4382], ["Ga", 1.0, 0.3333, 0.4382], ["N", 0.0, 0.5, 0.4243], ["N", 0.1667, 0.8333, 0.4243], ["N", 0.0, 0.0, 0.4243], ["N", 0.1667, 0.3333, 0.4243], ["N", 0.3333, 0.6667, 0.4243], ["N", 0.3333, 0.1667, 0.4243], ["N", 0.5, 0.5, 0.4243], ["N", 0.6667, 0.8333, 0.4243], ["N", 0.5, 0.0, 0.4243], ["N", 0.6667, 0.3333, 0.4243], ["N", 0.8333, 0.6667, 0.4243], ["N", 0.8333, 0.1667, 0.4243], ["Ga", 0.0, 0.5, 0.382], ["Ga", 0.1667, 0.8333, 0.382], ["Ga", 0.0, 0.0, 0.382], ["Ga", 0.1667, 0.3333, 0.382], ["Ga", 0.3333, 0.6667, 0.382], ["Ga", 0.3333, 0.1667, 0.382], ["Ga", 0.5, 0.5, 0.382], ["Ga", 0.6667, 0.8333, 0.382], ["Ga", 0.5, 0.0, 0.382], ["Ga", 0.6667, 0.3333, 0.382], ["Ga", 0.8333, 0.6667, 0.382], ["Ga", 0.8333, 0.1667, 0.382], ["N", 0.1667, 0.6667, 0.3682], ["N", 0.3333, 1.0, 0.3682], ["N", 0.1667, 0.1667, 0.3682], ["N", 0.3333, 0.5, 0.3682], ["N", 0.5, 0.8333, 0.3682], ["N", 0.5, 0.3333, 0.3682], ["N", 0.6667, 0.6667, 0.3682], ["N", 0.8333, 1.0, 0.3682], ["N", 0.6667, 0.1667, 0.3682], ["N", 0.8333, 0.5, 0.3682], ["N", 0.0, 0.8333, 0.3682], ["N", 1.0, 0.3333, 0.3682], ["H", 0.3333, 1.0, 0.3461], ["H", 0.1667, 0.1667, 0.3461], ["H", 0.3333, 0.5, 0.3461], ["H", 0.5, 0.8333, 0.3461], ["H", 0.6667, 0.6667, 0.3461], ["H", 0.6667, 0.1667, 0.3461], ["H", 0.8333, 0.5, 0.3461], ["H", 0.0, 0.8333, 0.3461], ["H", 1.0, 0.3333, 0.3461], ["Ga", 0.0001, 0.4999, 0.0008], ["Ga", 0.1649, 0.8338, 0.0], ["Ga", 0.996, 0.9971, 0.9997], ["Ga", 0.1643, 0.335, 0.9985], ["Ga", 0.3247, 0.6625, 0.9983], ["Ga", 0.3292, 0.1654, 0.9994], ["Ga", 0.4935, 0.496, 0.9993], ["Ga", 0.6653, 0.8338, 0.0002], ["Ga", 0.4965, 0.9977, 0.0002], ["Ga", 0.6593, 0.3278, 0.0015], ["Ga", 0.8311, 0.6696, 0.0027], ["Ga", 0.8274, 0.163, 0.9977], ["N", 0.1623, 0.6669, 0.0143], ["N", 0.3328, 0.002, 0.0138], ["N", 0.1624, 0.1666, 0.0129], ["N", 0.3296, 0.4995, 0.0137], ["N", 0.4947, 0.8281, 0.0128], ["N", 0.4949, 0.3308, 0.014], ["N", 0.6603, 0.6638, 0.0135], ["N", 0.8321, 0.0007, 0.0139], ["N", 0.6639, 0.1646, 0.0141], ["N", 0.8305, 0.4987, 0.0136], ["N", 0.9981, 0.8334, 0.0149], ["N", 0.9956, 0.3304, 0.0125], ["Ga", 0.1666, 0.6671, 0.0561], ["Ga", 0.3337, 0.0008, 0.0559], ["Ga", 0.166, 0.1669, 0.0554], ["Ga", 0.3327, 0.5002, 0.0556], ["Ga", 0.4988, 0.832, 0.0554], ["Ga", 0.4988, 0.3329, 0.056], ["Ga", 0.6649, 0.6661, 0.056], ["Ga", 0.8337, 0.0007, 0.0558], ["Ga", 0.6667, 0.166, 0.056], ["Ga", 0.8334, 0.4998, 0.0562], ["Ga", 0.0006, 0.8341, 0.0565], ["Ga", 0.9994, 0.3322, 0.0553], ["N", 0.0, 0.5, 0.07], ["N", 0.1667, 0.8333, 0.07], ["N", 0.0, 0.0, 0.07], ["N", 0.1667, 0.3333, 0.07], ["N", 0.3333, 0.6667, 0.07], ["N", 0.3333, 0.1667, 0.07], ["N", 0.5, 0.5, 0.07], ["N", 0.6667, 0.8333, 0.07], ["N", 0.5, 0.0, 0.07], ["N", 0.6667, 0.3333, 0.07], ["N", 0.8333, 0.6667, 0.07], ["N", 0.8333, 0.1667, 0.07], ["Ga", 0.0, 0.5, 0.1123], ["Ga", 0.1667, 0.8333, 0.1123], ["Ga", 0.0, 0.0, 0.1123], ["Ga", 0.1667, 0.3333, 0.1123], ["Ga", 0.3333, 0.6667, 0.1123], ["Ga", 0.3333, 0.1667, 0.1123], ["Ga", 0.5, 0.5, 0.1123], ["Ga", 0.6667, 0.8333, 0.1123], ["Ga", 0.5, 0.0, 0.1123], ["Ga", 0.6667, 0.3333, 0.1123], ["Ga", 0.8333, 0.6667, 0.1123], ["Ga", 0.8333, 0.1667, 0.1123], ["N", 0.1667, 0.6667, 0.1261], ["N", 0.3333, 1.0, 0.1261], ["N", 0.1667, 0.1667, 0.1261], ["N", 0.3333, 0.5, 0.1261], ["N", 0.5, 0.8333, 0.1261], ["N", 0.5, 0.3333, 0.1261], ["N", 0.6667, 0.6667, 0.1261], ["N", 0.8333, 1.0, 0.1261], ["N", 0.6667, 0.1667, 0.1261], ["N", 0.8333, 0.5, 0.1261], ["N", 0.0, 0.8333, 0.1261], ["N", 1.0, 0.3333, 0.1261], ["Ga", 0.1667, 0.6667, 0.1685], ["Ga", 0.3333, 1.0, 0.1685], ["Ga", 0.1667, 0.1667, 0.1685], ["Ga", 0.3333, 0.5, 0.1685], ["Ga", 0.5, 0.8333, 0.1685], ["Ga", 0.5, 0.3333, 0.1685], ["Ga", 0.6667, 0.6667, 0.1685], ["Ga", 0.8333, 1.0, 0.1685], ["Ga", 0.6667, 0.1667, 0.1685], ["Ga", 0.8333, 0.5, 0.1685], ["Ga", 0.0, 0.8333, 0.1685], ["Ga", 1.0, 0.3333, 0.1685], ["N", 0.0, 0.5, 0.1823], ["N", 0.1667, 0.8333, 0.1823], ["N", 0.0, 0.0, 0.1823], ["N", 0.1667, 0.3333, 0.1823], ["N", 0.3333, 0.6667, 0.1823], ["N", 0.3333, 0.1667, 0.1823], ["N", 0.5, 0.5, 0.1823], ["N", 0.6667, 0.8333, 0.1823], ["N", 0.5, 0.0, 0.1823], ["N", 0.6667, 0.3333, 0.1823], ["N", 0.8333, 0.6667, 0.1823], ["N", 0.8333, 0.1667, 0.1823], ["Ga", 0.0, 0.5, 0.2246], ["Ga", 0.1667, 0.8333, 0.2246], ["Ga", 0.0, 0.0, 0.2246], ["Ga", 0.1667, 0.3333, 0.2246], ["Ga", 0.3333, 0.6667, 0.2246], ["Ga", 0.3333, 0.1667, 0.2246], ["Ga", 0.5, 0.5, 0.2246], ["Ga", 0.6667, 0.8333, 0.2246], ["Ga", 0.5, 0.0, 0.2246], ["Ga", 0.6667, 0.3333, 0.2246], ["Ga", 0.8333, 0.6667, 0.2246], ["Ga", 0.8333, 0.1667, 0.2246], ["N", 0.1667, 0.6667, 0.2384], ["N", 0.3333, 1.0, 0.2384], ["N", 0.1667, 0.1667, 0.2384], ["N", 0.3333, 0.5, 0.2384], ["N", 0.5, 0.8333, 0.2384], ["N", 0.5, 0.3333, 0.2384], ["N", 0.6667, 0.6667, 0.2384], ["N", 0.8333, 1.0, 0.2384], ["N", 0.6667, 0.1667, 0.2384], ["N", 0.8333, 0.5, 0.2384], ["N", 0.0, 0.8333, 0.2384], ["N", 1.0, 0.3333, 0.2384], ["H", 0.3333, 1.0, 0.2605], ["H", 0.1667, 0.1667, 0.2605], ["H", 0.3333, 0.5, 0.2605], ["H", 0.5, 0.8333, 0.2605], ["H", 0.6667, 0.6667, 0.2605], ["H", 0.6667, 0.1667, 0.2605], ["H", 0.8333, 0.5, 0.2605], ["H", 0.0, 0.8333, 0.2605], ["H", 1.0, 0.3333, 0.2605], ["Ta", 0.6399, 0.4922, 0.677], ["O", 0.5311, 0.487, 0.6461], ["O", 0.5972, 0.7913, 0.8628], ["O", 0.0405, 0.0522, 0.6474], ["O", 0.3611, 0.1529, 0.8572], ["Ta", 0.5251, 0.6352, 0.7207], ["Ta", 0.7645, 0.3762, 0.8333], ["O", 0.6647, 0.3454, 0.9613], ["O", 0.9157, 0.1325, 0.7894], ["O", 0.2296, 0.1303, 0.7531], ["O", 0.4125, 0.3425, 0.9021], ["O", 0.4436, 0.7189, 0.7469], ["Ta", 0.8175, 0.5003, 0.9465], ["O", 0.1118, 0.6273, 0.9067], ["O", 0.8195, 0.8918, 0.8237], ["O", 0.487, 0.2936, 0.7591], ["Ta", 0.9578, 0.32, 0.7831], ["O", 0.4658, 0.4463, 0.7037], ["O", 0.3495, 0.6792, 0.8043], ["O", 0.6856, 0.4555, 0.8096], ["O", 0.4103, 0.9252, 0.8542], ["O", 0.8606, 0.0493, 0.6948], ["O", 0.5313, 0.0094, 0.6469], ["O", 0.1749, 0.8614, 0.9617], ["O", 0.0204, 0.0112, 0.8655], ["Ta", 0.2036, 0.5342, 0.6708], ["O", 0.121, 0.6321, 0.6943], ["O", 0.6084, 0.1041, 0.9049], ["O", 0.9824, 0.8244, 0.9131], ["O", 0.139, 0.8356, 0.6448], ["O", 0.8008, 0.2457, 0.8123], ["Hf", 0.1669, 0.9836, 0.9335], ["Ta", 0.7886, 0.0469, 0.8213], ["Ta", 0.013, 0.1945, 0.6749], ["O", 0.5708, 0.3107, 0.6984], ["Ta", 0.0075, 0.8945, 0.837], ["O", 0.176, 0.2989, 0.8629], ["Ta", 0.4574, 0.0783, 0.878], ["O", 0.5247, 0.826, 0.918], ["O", 0.4606, 0.4585, 0.9603], ["Hf", 0.9791, 0.6678, 0.8839], ["O", 0.0364, 0.5451, 0.6452], ["Hf", 0.5522, 0.4778, 0.7815], ["O", 0.0251, 0.3382, 0.911], ["O", 0.1451, 0.3971, 0.7884], ["Hf", 0.511, 0.6664, 0.899], ["O", 0.3213, 0.009, 0.9064], ["O", 0.6987, 0.8539, 0.9608], ["Hf", 0.3612, 0.3298, 0.8591], ["Hf", 0.171, 0.0117, 0.6729], ["Hf", 0.0132, 0.1759, 0.8885], ["O", 0.5093, 0.9904, 0.961], ["Ta", 0.6433, 0.0096, 0.935], ["O", 0.8926, 0.3269, 0.7454], ["Ta", 0.3152, 0.3283, 0.9364], ["O", 0.6297, 0.1014, 0.6942], ["O", 0.3858, 0.3263, 0.8102], ["O", 0.3297, 0.564, 0.6988], ["O", 0.8636, 0.1655, 0.6474], ["O", 0.3051, 0.17, 0.959], ["Hf", 0.3964, 0.881, 0.8125], ["O", 0.7941, 0.1404, 0.9589], ["Ta", 0.679, 0.9695, 0.6765], ["O", 0.1451, 0.0344, 0.8108], ["Ta", 0.2994, 0.5814, 0.7697], ["O", 0.4069, 0.0558, 0.7961], ["Ta", 0.3094, 0.1497, 0.7898], ["O", 0.3755, 0.4672, 0.7572], ["O", 0.0353, 0.831, 0.6924], ["O", 0.938, 0.7517, 0.801], ["O", 0.2063, 0.7909, 0.7874], ["O", 0.3144, 0.5131, 0.9131], ["O", 0.8253, 0.6625, 0.9619], ["O", 0.0326, 0.3625, 0.6941], ["O", 0.8516, 0.5129, 0.6932], ["O", 0.1467, 0.1568, 0.917], ["O", 0.8528, 0.1259, 0.8569], ["O", 0.5803, 0.6395, 0.8058], ["O", 0.8269, 0.6324, 0.6473], ["O", 0.161, 0.3595, 0.6479], ["O", 0.1026, 0.8109, 0.8537], ["O", 0.6856, 0.6597, 0.6938], ["O", 0.1388, 0.5634, 0.7484], ["Ta", 0.9773, 0.4935, 0.722], ["O", 0.3262, 0.661, 0.6443], ["Ta", 0.02, 0.6696, 0.7823], ["O", 0.9785, 0.4912, 0.9592], ["O", 0.1712, 0.3522, 0.9582], ["Ta", 0.5201, 0.1531, 0.6719], ["O", 0.6372, 0.6184, 0.7489], ["O", 0.8358, 0.7138, 0.8569], ["O", 0.6847, 0.8681, 0.6447], ["O", 0.6268, 0.2526, 0.8573], ["O", 0.6447, 0.3134, 0.6476], ["Hf", 0.3738, 0.251, 0.7229], ["Ta", 0.9951, 0.6765, 0.6689], ["O", 0.9378, 0.6133, 0.7447], ["O", 0.8111, 0.5155, 0.908], ["O", 0.3499, 0.0788, 0.6987], ["Ta", 0.8305, 0.8498, 0.9333], ["O", 0.6017, 0.9597, 0.8101], ["O", 0.8325, 0.9959, 0.9129], ["O", 0.349, 0.1281, 0.646], ["O", 0.9062, 0.5031, 0.8561], ["O", 0.9564, 0.4906, 0.7991], ["O", 0.1665, 0.1774, 0.6938], ["Ta", 0.6655, 0.6971, 0.8415], ["O", 0.6824, 0.6872, 0.9148], ["Ta", 0.1505, 0.51, 0.9304], ["O", 0.2646, 0.6281, 0.9609], ["O", 0.585, 0.8208, 0.7005], ["O", 0.5243, 0.5345, 0.8615], ["O", 0.9882, 0.9644, 0.9601]]}, "definitions": "The barrier for holes is the channel's valence edge less the insulator's, and that for electrons is the insulator's conduction edge less the channel's. By our own rule, the glass's valence edge passes over one filled level for every 20 anions, which in oxides usually puts it 0.2 to 0.7 eV under the highest, and with nitrogen can put it further. Its conduction edge passes over up to as many empty levels that are spread over fewer than ten atoms.", "run_times": ["r²SCAN and HSE06 on the channel's crystal (4 atoms): 11 s on 16 vCPUs (Intel Xeon).", "melt, quench and vibrations of the glass with PET-MAD, 6 runs (97 atoms): 1,628 to 2,008 s each on 4 vCPUs (AMD EPYC).", "r²SCAN relaxation of the glass in the DFT code, 6 runs (97 atoms): 129 to 604 s each on 16 vCPUs (AMD EPYC, Intel Xeon).", "levels of the glass in the DFT code, once with HSE06 and twice with dielectric-dependent PBE0, 6 runs (97 atoms): 219 to 440 s each on 16 vCPUs (AMD EPYC, Intel Xeon).", "melt and quench of the insulator on the channel with PET-MAD, 10 runs (281 atoms): 1,398 to 4,377 s each on 16 vCPUs (AMD EPYC).", "r²SCAN relaxation of the stack in the DFT code, 10 runs (371 atoms): 423 to 1,033 s each on 16 vCPUs (AMD EPYC, Intel Xeon)."]}